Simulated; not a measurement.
{"formula": "SrPaBr6", "space_group": "C2/c", "property": "refractive index and optical absorption", "method": {"name": "r²SCAN+rVV10 by independent particles, moved to HSE06's gap, without excitons, local fields, phonons or spin–orbit coupling", "program": "dft", "known_error": "We have no test on magnets, and in our tests on 54 other crystals with direct gaps over 1.2 eV, it missed the refractive index measured below the gap by 3% on average."}, "notes": ["Spin–orbit coupling, which is left out, splits a partly filled f shell, and may change the gap and this spectrum markedly.", "The onsets share the error of HSE06's gap. We have no test on such magnets, and in our tests on four magnetic dioxides of actinides HSE06 missed the measured gap by 0.3 eV on average.", "Coordinates of k are in the reciprocal axes of the conventional cell.", "The remaining notes are on the crystal's structure and ground state.", "Few compounds of Pa have been made, so a missing competing phase is likelier than usual.", "A partly filled 5f shell has several states in r²SCAN, and a calculation can end in one that is up to 0.1 eV per atom above the lowest, with another gap and another ranking of the magnetic orders.", "r²SCAN puts the filled 5f levels of protactinium too high and the empty ones too low, so the real gap may be much wider than r²SCAN's, as it was by 1.5 to 2 eV in our tests of three dioxides.", "With spin–orbit coupling a gap in r²SCAN+rVV10 is usually too narrow, so it needn't be nearer the real one than the gap without.", "r²SCAN+rVV10 can choose the wrong magnetic order, or give one to a crystal that really has none."], "caution": "Some of these results are doubtful; see the notes after them.", "values": {"refractive_index_at_long_wavelengths": 1.73, "electronic_permittivity": 3.01, "refractive_index_at_589_nm": 1.76, "refractive_index_at_589_nm_by_polarisation": {"nearly perpendicular to the ab plane": 1.75, "at 3° from a": 1.77, "along b": 1.77}, "birefringence_at_long_wavelengths": 0.02, "birefringence_at_589_nm": 0.021, "abbe_number": 37, "onset_of_direct_absorption_at_1_per_μm_eV": 4.5, "onset_above_band_gap_eV": 1.16, "onset_of_direct_absorption_at_10_per_μm_eV": 5.84, "direct_absorption_at_589_nm_per_μm": 0, "efficiency_of_an_ideal_solar_cell_0.5_μm_thick_by_direct_absorption_percent": 0.3}, "structure": {"cell": {"a": 7.559, "b": 12.886, "c": 12.813, "beta": 101.65}, "sites": [["Sr", "4e", 0, 0.082, 0.25], ["Pa", "4e", 0, 0.417, 0.25], ["Br", "8f", 0.1068, 0.262, 0.1217], ["Br", "8f", 0.1138, 0.4265, 0.6265], ["Br", "8f", 0.1503, 0.0824, 0.6212]], "relaxed_in": "r²SCAN+rVV10", "starting_structure": "a guess, made by putting other elements into another crystal's structure, and relaxing or resizing it with learned potentials"}, "ground_state": {"method": "r²SCAN+rVV10", "program": "dft", "energy_above_hull_meV_per_atom": 29, "magnetic_order": "ferromagnetic", "kind_of_order_is_decided_in_this_method": false}, "notes_on_the_results": {"notes": ["Every transition is moved up by 2.09 eV, which makes the least direct gap 3.34 eV, as in HSE06. That is also its band gap.", "The transition across r²SCAN+rVV10's least direct gap, at a point near k = (0.53, 0, 0.03), is forbidden or nearly so: its Kane energy 2|p|²/m is under 0.01 eV. The first transition at that point whose mean Kane energy is 1 eV or more lies 2.97 eV higher.", "Direct absorption that is under 1 per μm, but can still matter in a thick piece, begins at the least direct gap of 3.34 eV.", "Some polarisation reaches 1 per μm at 4.47 eV, and at 4.58 eV all of them do, a spread of 0.11 eV. The first polarisation lies at 24° from a and the last at 32° from c, 87° apart.", "Up to 10 eV, the mean ε₂, smoothed by 0.1 eV, has peaks of 0.31 at 4.8 eV, 1.9 at 6.4 eV and 4.8 at 7.9 eV.", "The shift exceeds the gap that it corrects, so the strength of the absorption near the edge is uncertain. Where that absorption is strong, the index is uncertain too, even at long wavelengths. In a magnet one shift for all transitions is crude, and those within an ion's own shell, which colour many such crystals, are missing. Local fields would lower the index and the absorption most for light polarised perpendicular to its layers. In our tests on four layered semiconductors, that index less the one within the layers was 0.2 to 0.6 too high, so a large birefringence may be half the real one, and a small one many times too small or of the wrong sign. With Pa, spin–orbit coupling could lower the edge by anything from almost nothing to about 1.2 eV, and no value from this spectrum is corrected for that. If p, d or f levels of Pa form a band edge, spin–orbit coupling mixes them, which can brighten a weak or forbidden transition, though not one that parity forbids, and can shrink the spread between polarisations. r²SCAN+rVV10 misplaces the f levels of Pa, so the transitions from or to them are unreliable.", "The remaining notes are on the crystal's structure and ground state.", "The ground state's moments on protactinium are the spins alone, without the orbital moments that spin–orbit coupling brings. The real moments on protactinium, and their order, may be quite different, or they may vanish.", "The magnetic order is undecided, since the lowest states are too close to rank with confidence."]}, "run_times": {"this_property": ["HSE06 single point with band energies (16 atoms, 12 k-points, bands at 7 k-points, spin-polarised): 19 min on 16 vCPUs (Intel Xeon).", "HSE06 single point with band energies (16 atoms, 12 k-points, bands at 7 k-points, spin-polarised): 8.1 min on 32 vCPUs (Intel Xeon).", "PBEsol+U single point, 2 runs (16 atoms, 9 k-points, spin-polarised): 28 to 54 s each on 4 vCPUs (Intel Xeon).", "PBEsol+U search for the lowest filling of the orbitals (16 atoms, 9 k-points, spin-polarised, light settings): 51 s on 4 vCPUs (Intel Xeon).", "r²SCAN+rVV10 single point with independent-particle optics, 2 runs (16 atoms, 63 k-points, spin-polarised): 1.7 min (1 k-point for the optics, 62 empty bands) and 27 min (137 empty bands, k·p interpolation between the k-points) on 16 vCPUs (Intel Xeon).", "Together these used 17 vCPU-hours."]}}